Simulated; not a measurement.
{"formula": "Ba4GeP", "space_group": "P4/mmm", "property": "magnetic moments under pressure", "method": {"name": "r²SCAN, from cells of slightly less and more volume with the shape and atoms relaxed, at 0 K", "program": "dft", "known_error": "In our tests of r²SCAN on three strongly magnetic metals, the net moment's fall with pressure was within 12% of the measured one in two of them, but three times too small in YFe₂, and in 29 crystals whose d ln m/d ln V was 1 or more, another meta-GGA found no magnetic order in half, and typically differed by a factor of two in the rest."}, "caution": "The crystal's structure or ground state is in some doubt; see the notes after the results.", "structure": {"cell": {"a": 5.556, "c": 7.836}, "sites": [["Ba", "4i", 0, 0.5, 0.2564], ["Ge", "1a", 0, 0, 0], ["P", "1d", 0.5, 0.5, 0.5]], "relaxed_in": "r²SCAN", "starting_structure": "a calculated one from the Alexandria database"}, "values": {"log_moment_slope_with_log_volume": 0.21, "hydrostatic_bulk_modulus_GPa": 27.0}, "ground_state": {"method": "r²SCAN", "program": "dft", "energy_above_hull_meV_per_atom": 7, "magnetic_order": "ferromagnetic", "kind_of_order_is_decided_in_this_method": false}, "notes_on_the_results": {"notes": ["With 2% less and more volume (steps of 0.02 in ln V), and the shape and atoms relaxed, in the same magnetic order, the pressure changes by +0.56 and −0.52 GPa, which is a bulk modulus of 27.0 GPa. Each 1% of volume changes a by 0.33% and c by 0.34%.", "The integral of the spin density's size, which is 0.19 μB per atom, changes by −0.45% when squeezed and by +0.40% when stretched, so d ln m/d ln V is 0.21. The net moment changes by −0.001 and +0.001 μB per formula unit.", "The remaining notes are on the crystal's structure and ground state.", "DFT often gives a metal weak moments that the real one lacks, so this one's may not be real."]}, "run_times": {"this_property": ["r²SCAN relaxation in a fixed cell, 5 runs (6 atoms, 392 k-points, spin-polarised): from 9 s (1 step) to 13 s (2 steps) on 16 vCPUs (AMD EPYC), summing to 59 s."]}}